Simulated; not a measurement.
{"formula": "Pd4Cu5", "space_group": "I4/mmm", "property": "plasma frequency and Fermi velocity", "method": {"name": "r²SCAN", "program": "The DFT code and BoltzTraP2 26.3.1", "known_error": "In our tests on 28 metals, its plasma frequencies missed the measured ones by 13% in the median and were mostly too high, most of all in the magnets Fe and FeSn, at 1.7 and 2.6 times the measured."}, "notes": ["BoltzTraP2 interpolated the bands from 430 irreducible k-points. The sums over the Fermi surface are at 300 K, without spin–orbit coupling. The plasma frequency is Drude's, unscreened. All electrons are taken to have one mean free path λ, which isn't calculated. Correlations that make electrons heavier are left out."], "values": {"plasma_frequency_eV": 5.95, "rms_fermi_velocity_1e5_m_per_s": 6.15, "resistivity_times_mean_free_path_1e-16_ohm_m2": 9.81, "lowest_plasma_frequency_eV": 5.85, "highest_plasma_frequency_eV": 6.15, "resistivity_times_mean_free_path_along_best_axis_1e-16_ohm_m2": 9.75, "resistivity_times_mean_free_path_along_worst_axis_1e-16_ohm_m2": 9.93}, "structure": {"cell": {"a": 8.059, "c": 3.64}, "sites": [["Pd", "8h", 0.3341, 0.3341, 0], ["Cu", "2a", 0, 0, 0], ["Cu", "8i", 0.3403, 0, 0]], "relaxed_in": "r²SCAN", "starting_structure": "a calculated one from the Alexandria database"}, "ground_state": {"method": "r²SCAN", "program": "dft", "energy_above_hull_meV_per_atom": 42, "magnetic_order": "none"}, "notes_on_the_results": {"notes": ["The plasma frequency is 5.85 eV in the ab plane and 6.15 along c, with a root mean square of 5.95. On their own k-mesh, these sums have 0.47 states per eV and atom at the Fermi level.", "The resistivity times λ is 9.75 × 10⁻¹⁶ Ω m² in the ab plane and 9.93 along c, with a harmonic mean of 9.81.", "The remaining notes are on the crystal's structure and ground state.", "Another structure of this formula, one from Alexandria in space group Immm, lies 12 meV per atom below the crystal."]}, "run_times": {"this_property": ["r²SCAN single point with band energies (9 atoms, 375 k-points, bands at 78 k-points): 22 s on 4 vCPUs (Intel Xeon).", "r²SCAN single point with band energies, 4 runs (9 atoms, 375 k-points): from 14 s (bands at 210 k-points) to 21 s (bands at 430 k-points) on 16 vCPUs (Intel Xeon), summing to 69 s.", "BoltzTraP2, band interpolation and Boltzmann transport, 3 runs (9 atoms, 6 bands): from 14 s (210 irreducible k-points) to 15 s (78 irreducible k-points) on 4 vCPUs (Intel Xeon), summing to 43 s.", "Together these used 23 vCPU-minutes."]}}